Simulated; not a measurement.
{"formula": "Na2Ga2GeS6", "space_group": "Fdd2", "property": "phonon spectrum", "method": {"name": "harmonic phonons by finite displacements in r²SCAN", "program": "Our DFT code for the forces and phonopy 4.13 for the interpolation, with our own scripts for the force constants and sums", "known_error": "In our tests of r²SCAN, 11 of 136 crystals with a measured structure had an imaginary mode, and in 7 crystals whose lowest mode was at 20i to 73i cm⁻¹, VASP's lay within 9 cm⁻¹ of it."}, "notes": ["The LO–TO splitting is from Born charges and ε∞ found by perturbation theory in our DFT code with r²SCAN.", "The optical frequencies at Γ are without the shift of the longitudinal modes.", "The zone's boundary is listed only where a wave doubles the cell.", "A negative frequency is an imaginary one.", "Wavevectors q are in the reciprocal axes of the conventional cell. After ≡ comes the shortest equivalent one.", "The remaining notes are on the crystal's structure and ground state.", "The gap in r²SCAN is typically 20 to 30% too narrow, by our tests."], "caution": "Some of these results are doubtful; see the notes after them.", "structure": {"cell": {"a": 12.588, "b": 22.667, "c": 7.322}, "sites": [["Na", "16b", 0.0834, 0.2049, 0], ["Ga", "16b", 0.1092, 0.1171, 0.538], ["Ge", "8a", 0, 0, 0.2536], ["S", "16b", 0.0502, 0.4251, 0.5806], ["S", "16b", 0.0643, 0.3612, 0.0689], ["S", "16b", 0.1109, 0.2735, 0.6763]], "relaxed_in": "r²SCAN", "starting_structure": "a measured one from the Crystallography Open Database"}, "values": {"has_imaginary_modes": null, "highest_frequency_cm-1": 418, "optical_frequencies_at_gamma_cm-1": [38, 48, 50, 52, 68, 72, 74, 75, 91, 94, 96, 100, 101, 108, 111, 118, 120, 125, 128, 131, 137, 137, 138, 149, 152, 153, 155, 166, 168, 176, 177, 184, 200, 202, 204, 215, 223, 224, 233, 297, 299, 306, 319, 320, 323, 325, 330, 336, 337, 345, 347, 351, 362, 369, 369, 376, 381, 386, 388, 388, 407, 410, 414], "highest_longitudinal_frequency_at_gamma_cm-1": 417, "frequencies_at_zone_boundary_cm-1": {"q = (0, 1, 0)": [9, 9, 38, 38, 56, 56, 60, 60, 69, 69, 82, 82, 91, 91, 98, 98, 115, 115, 117, 117, 128, 128, 134, 134, 139, 139, 146, 146, 158, 158, 161, 161, 185, 185, 192, 192, 212, 212, 218, 218, 232, 232, 299, 299, 312, 312, 323, 323, 330, 330, 342, 342, 346, 346, 357, 357, 372, 372, 379, 379, 387, 387, 405, 405, 416, 416], "q = (1, 0, 0)": [18, 18, 54, 54, 60, 60, 63, 63, 84, 84, 87, 87, 94, 94, 104, 104, 107, 107, 116, 116, 126, 126, 133, 133, 139, 139, 152, 152, 168, 168, 173, 173, 178, 178, 188, 188, 207, 207, 217, 217, 223, 223, 298, 298, 306, 306, 315, 315, 325, 325, 335, 335, 345, 345, 370, 370, 377, 377, 384, 384, 389, 389, 408, 408, 413, 413], "q = (1/2, 1/2, 1/2)": [20, 31, 40, 42, 49, 56, 60, 72, 75, 81, 83, 89, 93, 94, 96, 104, 107, 109, 114, 117, 122, 125, 129, 135, 138, 146, 150, 155, 157, 164, 174, 178, 180, 187, 190, 193, 200, 207, 210, 214, 225, 227, 296, 299, 306, 310, 321, 322, 325, 332, 333, 337, 341, 346, 358, 369, 374, 375, 378, 380, 388, 390, 401, 410, 413, 414], "q = (0, 0, 1) ≡ (1, 1, 0)": [22, 22, 47, 47, 53, 53, 72, 72, 80, 80, 89, 89, 92, 92, 104, 104, 108, 108, 118, 118, 129, 129, 132, 132, 135, 135, 156, 156, 167, 167, 173, 173, 178, 178, 188, 188, 205, 205, 220, 220, 222, 222, 296, 296, 306, 306, 322, 322, 322, 322, 333, 333, 345, 345, 374, 374, 376, 376, 382, 382, 390, 390, 403, 403, 416, 416]}, "dispersion_cm-1": {"(ζ, 0, 0)": {"ζ = 0": [0, 0, 0, 38, 48, 49, 52, 68, 72, 75, 76, 91, 94, 96, 100, 101, 108, 111, 118, 120, 128, 129, 131, 137, 137, 138, 149, 152, 155, 155, 166, 168, 176, 177, 184, 200, 204, 212, 216, 223, 224, 233, 299, 303, 306, 319, 320, 323, 325, 330, 336, 337, 347, 351, 352, 369, 369, 376, 378, 381, 386, 388, 407, 410, 412, 417], "ζ = 1/2*": [-12, 32, 39, 43, 56, 62, 63, 65, 74, 79, 83, 84, 95, 98, 99, 103, 109, 109, 110, 118, 121, 128, 130, 131, 138, 141, 148, 154, 159, 168, 170, 176, 178, 182, 186, 188, 203, 209, 218, 223, 223, 228, 297, 301, 307, 312, 317, 319, 325, 326, 334, 341, 342, 348, 361, 370, 376, 377, 379, 383, 387, 390, 408, 410, 411, 415], "ζ = 7/12*": [-12, 34, 39, 47, 61, 62, 64, 65, 76, 79, 85, 86, 95, 97, 98, 103, 107, 109, 111, 118, 119, 129, 130, 133, 138, 141, 148, 153, 161, 168, 169, 176, 178, 185, 186, 187, 200, 209, 218, 222, 222, 226, 297, 301, 307, 311, 316, 318, 325, 326, 334, 341, 342, 347, 363, 371, 376, 378, 379, 383, 387, 390, 408, 410, 412, 414], "ζ = 1": [18, 18, 54, 54, 60, 60, 63, 63, 84, 84, 87, 87, 94, 94, 104, 104, 107, 107, 116, 116, 126, 126, 133, 133, 139, 139, 152, 152, 168, 168, 173, 173, 178, 178, 188, 188, 207, 207, 217, 217, 223, 223, 298, 298, 306, 306, 315, 315, 325, 325, 335, 335, 345, 345, 370, 370, 377, 377, 384, 384, 389, 389, 408, 408, 413, 413]}, "(0, ζ, 0)": {"ζ = 0": [0, 0, 0, 38, 48, 49, 58, 68, 72, 74, 77, 92, 93, 96, 100, 101, 108, 111, 118, 120, 125, 128, 131, 137, 138, 139, 149, 152, 153, 155, 166, 169, 177, 184, 186, 200, 202, 215, 218, 224, 228, 233, 297, 301, 306, 319, 320, 325, 329, 330, 337, 345, 347, 348, 351, 362, 369, 375, 376, 381, 386, 388, 401, 407, 414, 417], "ζ = 1/2*": [10, 10, 31, 33, 44, 54, 62, 67, 68, 75, 79, 88, 91, 95, 97, 98, 110, 113, 117, 121, 127, 127, 133, 134, 138, 141, 148, 148, 155, 156, 162, 169, 177, 188, 190, 194, 207, 215, 216, 222, 230, 232, 298, 300, 308, 317, 321, 324, 329, 330, 339, 345, 346, 348, 353, 360, 370, 374, 377, 380, 386, 387, 402, 406, 415, 417], "ζ = 1": [9, 9, 38, 38, 56, 56, 60, 60, 69, 69, 82, 82, 91, 91, 98, 98, 115, 115, 117, 117, 128, 128, 134, 134, 139, 139, 146, 146, 158, 158, 161, 161, 185, 185, 192, 192, 212, 212, 218, 218, 232, 232, 299, 299, 312, 312, 323, 323, 330, 330, 342, 342, 346, 346, 357, 357, 372, 372, 379, 379, 387, 387, 405, 405, 416, 416]}, "(0, 0, ζ)": {"ζ = 0": [0, 0, 0, 38, 48, 49, 52, 68, 74, 74, 75, 91, 93, 98, 100, 101, 108, 111, 118, 120, 125, 128, 131, 137, 137, 138, 150, 152, 153, 155, 168, 175, 176, 179, 184, 200, 202, 204, 215, 223, 231, 233, 297, 299, 306, 319, 323, 325, 326, 330, 336, 337, 345, 350, 360, 362, 369, 369, 376, 381, 388, 388, 407, 408, 410, 414], "ζ = 1/2*": [21, 26, 37, 49, 53, 56, 64, 65, 68, 83, 86, 89, 92, 96, 102, 102, 106, 109, 114, 115, 117, 129, 131, 132, 140, 144, 148, 156, 159, 168, 170, 178, 181, 185, 190, 194, 196, 205, 214, 214, 225, 226, 295, 298, 305, 313, 324, 325, 326, 328, 330, 337, 340, 351, 363, 368, 372, 372, 377, 381, 388, 389, 403, 410, 411, 414], "ζ = 1": [22, 22, 47, 47, 53, 53, 72, 72, 80, 80, 89, 89, 92, 92, 104, 104, 108, 108, 118, 118, 129, 129, 132, 132, 135, 135, 156, 156, 167, 167, 173, 173, 178, 178, 188, 188, 205, 205, 220, 220, 222, 222, 296, 296, 306, 306, 322, 322, 322, 322, 333, 333, 345, 345, 374, 374, 376, 376, 382, 382, 390, 390, 403, 403, 416, 416]}}, "density_of_states": {"bin_width_cm-1": 25, "percent_of_modes": [2, 4, 7, 9, 9, 9, 7, 7, 7, 2, 0, 3, 7, 9, 5, 7, 6], "percent_imaginary": 0.1}, "mean_frequency_cm-1": null, "zero_point_energy_meV_per_atom": null, "vibrational_entropy_J_per_K_mol_atoms": null, "isochoric_heat_capacity_J_per_K_mol_atoms": null}, "ground_state": {"method": "r²SCAN", "program": "our DFT code", "energy_above_hull_meV_per_atom": 0, "magnetic_order": "none"}, "notes_on_the_results": {"notes": ["The force constants are from frozen waves at 5 distinct wavevectors, on a superlattice that is at least 14 Å across. One more wave was calculated, where the interpolation was imaginary. One further wave was calculated apart, and the interpolation doesn't use it.", "It isn't settled whether any mode is imaginary. The lowest calculated mode is 6i cm⁻¹ at q = (2/3, 0, 0). That mode's stiffness is within the calculation's noise of zero. It has 50% of its kinetic energy on Na and 33% on S. Na moves furthest.", "The sums over the modes don't count as values, since they need every mode to be real, which is in doubt. With every imaginary mode, which is 0.1% of all, taken as a real one of the same size, the sums over the zone give a mean frequency of 210 cm⁻¹, a zero-point energy of 39.1 meV per atom, and at 298 K an entropy of 31.5 and a heat capacity of 22.4 J/(K·mol of atoms). The lowest gap in the spectrum runs from 233 to 295 cm⁻¹.", "The dispersion's lines are in the reciprocal axes of the conventional cell, and run from Γ up to the wave that doubles the primitive cell. A point with * is interpolated, which is least sure for the lowest branches, and can make a real mode imaginary. At ζ = 0 the longitudinal modes have their shift for that direction. A mode with * that lies below the lowest calculated one may be the interpolation's own error. Here the interpolation may well make the lowest modes too soft."]}, "run_times": {"this_property": ["Our DFT code, r²SCAN single point, 3 runs (22 atoms): from 47 s (4×4×4 k-mesh) to 54 s (45 k-points) on 4 vCPUs (Intel Xeon), summing to 2.5 min.", "Our DFT code, r²SCAN single point, 218 runs: from 9 s (22 atoms, 4×4×4 k-mesh) to 2.4 min (110 atoms, 8 k-points) on 16 vCPUs, summing to 2.7 h.", "Our DFT code, r²SCAN DFPT permittivity and Born charges with their ground state (22 atoms, 21 k-points, further k-points of its own for the field's response): 15 s on 16 vCPUs (AMD EPYC).", "phonopy, phonon spectrum and thermal properties from given force constants (22 atoms): 5 s on 4 vCPUs (AMD EPYC).", "phonopy, phonon density of states from given force constants (22 atoms): 2 s on 4 vCPUs (AMD EPYC).", "phonopy, phonon dispersion from given force constants (22 atoms): 1 s on 4 vCPUs (AMD EPYC).", "Together these used 43 vCPU-hours."]}}